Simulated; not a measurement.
{"formula": "LaAu3Al4", "space_group": "P4/mmm", "property": "Mössbauer parameters", "of": {"nucleus": "197Au"}, "method": {"name": "r²SCAN", "program": "dft", "known_error": "Those of linear gold(I) were 11 to 38% too small, and those of square-planar gold(III) up to 1.9 mm/s off, most of all where the measured one is near zero."}, "notes": ["Spin–orbit coupling is left out, which can move the gradients at and beside Au. In our tests it moved some heavy elements' by next to nothing, and Bi's in Bi₂Se₃ by over half.", "The line was fitted to shifts from −1.47 to +2.45 mm/s, so one outside that range may be further off."], "structure": {"cell": {"a": 4.286, "c": 8.665}, "sites": [["La", "1a", 0, 0, 0], ["Au", "1b", 0, 0, 0.5], ["Au", "2h", 0.5, 0.5, 0.1613], ["Al", "4i", 0, 0.5, 0.3287]], "relaxed_in": "r²SCAN", "starting_structure": "a calculated one from the Alexandria database"}, "values": {"sites": {"Au1": {"isomer_shift_mm_per_s": null, "quadrupole_splitting_mm_per_s": 1.36, "Vzz_1e21_V_per_m2": 12.8, "asymmetry": 0, "Vzz_axis": "along c"}, "Au2": {"isomer_shift_mm_per_s": null, "quadrupole_splitting_mm_per_s": -0.95, "Vzz_1e21_V_per_m2": -8.95, "asymmetry": 0, "Vzz_axis": "along c (towards a neighbouring Au)"}}}, "ground_state": {"method": "r²SCAN", "program": "dft", "energy_above_hull_meV_per_atom": 1, "magnetic_order": "none"}, "notes_on_the_results": {"notes": ["The parameters are for atoms at rest. Velocities are for the γ ray of 77.3 keV. The splitting has the sign of eQVzz, for the ground level's tabulated quadrupole moment Q of +547 mb (Stone, IAEA, INDC(NDS)-0833, 2021). A site's number counts its element's sites in the structure's order.", "At Au1 the isomer shift comes out as +5.68 mm/s.", "At Au2 the isomer shift comes out as +5.19 mm/s.", "By Löwdin's projections in the DFT code, Au1's d orbitals hold 9.50 electrons, and dxy + dx²−y² − (dxz + dyz)/2 − dz² is −0.02, with z along the axis of Vzz; Au2's d orbitals hold 9.55 electrons, and dxy + dx²−y² − (dxz + dyz)/2 − dz² is −0.02, with z along the axis of Vzz. These counts move charge from anions to cations, so they compare only between sites with like neighbours, and to about 0.03 electron. A positive imbalance makes Vzz more positive, but uneven p orbitals, which aren't counted, often outweigh it.", "The isomer shift is against a source in Pt, from the density at the nucleus by a straight line that is fitted to the measured shifts of 12 sites. It misses those by nearly a fifth of their range, so the shift isn't given as a value."]}, "run_times": {"this_property": ["r²SCAN single point with electric field gradients (8 atoms, 2,560 k-points): 63 s on 4 vCPUs (Intel Xeon).", "r²SCAN single point with electric field gradients on a coarser k-mesh as a check (8 atoms, 1,152 k-points): 20 s on 4 vCPUs (Intel Xeon).", "r²SCAN single point (8 atoms, 512 k-points): 16 s on 4 vCPUs (AMD EPYC).", "Together these used 6.6 vCPU-minutes."]}}